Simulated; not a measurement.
{"series": "A free film of a compound in the phase wurtzite (P6₃mc) with (10-10) faces, 4 layers of cations thick, at its crystal's own lattice, bare", "what_changes": "the compound", "about": "These values are gathered from the members' own records, and the series may have further members that aren't given here. A pair of members is compared in the methods that have both. The methods disagree on it if two put it in opposite orders, each by more than any stated margin, and it's otherwise too close to tell if one is within that margin. Signs are counted likewise. A percentage is null where the mean size is within the margin. Agreement between methods doesn't show that they're right.", "quantities": [{"quantity": "the mean surface energy of its two faces, in J/m²", "methods_and_checks": ["Single points, in VASP unless another code is named, on r²SCAN+rVV10 structures that the learned potential PET-MAD searched, at 0 K with static nuclei. One-shot HSE06 is HSE06's energy and levels on r²SCAN+rVV10's orbitals, without self-consistency. r²SCAN+rVV10's bare surface energies, as means over Wulff shapes, against 17 measured on oxides, nearly all by calorimetry on powders: 28% off on average (our mark is 25%), and 7 are too large in size; the changes between them are 79% off (mark 50%), and 37 of 49 go the right way. This missed our marks. The measurements disagree too: monoclinic ZrO2 has 3.45 J/m² by its heat of solution (Radha et al., 2009), and 1.93 by that of adsorbing water (Drazin and Castro, 2015). r²SCAN+rVV10's shifts of the outer atoms, against 18 from diffraction on TiO2, Al2O3, MgO and ZnO: 64% off on average (our mark is 40%), and 12 are too large in size; 16 of 18 have the right sign. This missed our marks. A search with twice the effort, from another seed, found a lower form, by over 0.02 J/m², in 0 of 40 bare films that keep their phase. The largest gain was 0.00 J/m², or 0% of their mean surface energy. The records give the forms so found, but a film with no such start may have missed as much."], "members": [{"member": "AlN", "r²SCAN+rVV10": 2.638, "r²SCAN": 2.445, "PBEsol": 2.352, "LDA": 2.461, "one-shot HSE06": 2.362, "HSE06": 2.356}, {"member": "GaN", "r²SCAN+rVV10": 2.088, "r²SCAN": 1.87, "PBEsol": 1.766, "LDA": 1.912, "one-shot HSE06": 1.787, "HSE06": 1.782}, {"member": "ZnO", "r²SCAN+rVV10": 1.289, "r²SCAN": 1.116, "PBEsol": 0.998, "LDA": 1.129, "one-shot HSE06": 1.008, "HSE06": 1.006}], "agreement": {"margin": 0.02, "all methods": {"on_each_member's_sign": {"agree": 3, "disagree": 0}, "on_each_pair's_order": {"agree": 3, "disagree": 0}}, "r²SCAN against r²SCAN+rVV10": {"on_each_member's_sign": {"agree": 3, "disagree": 0}, "on_each_pair's_order": {"agree": 3, "disagree": 0}, "mean_difference": -0.195, "mean_absolute_difference_as_percent_of_the_mean_size": 9.7, "mean_absolute_difference_in_changes_between_members_as_percent_of_their_mean_size": 3.3}, "PBEsol against r²SCAN+rVV10": {"on_each_member's_sign": {"agree": 3, "disagree": 0}, "on_each_pair's_order": {"agree": 3, "disagree": 0}, "mean_difference": -0.3, "mean_absolute_difference_as_percent_of_the_mean_size": 14.9, "mean_absolute_difference_in_changes_between_members_as_percent_of_their_mean_size": 2.7}, "LDA against r²SCAN+rVV10": {"on_each_member's_sign": {"agree": 3, "disagree": 0}, "on_each_pair's_order": {"agree": 3, "disagree": 0}, "mean_difference": -0.171, "mean_absolute_difference_as_percent_of_the_mean_size": 8.5, "mean_absolute_difference_in_changes_between_members_as_percent_of_their_mean_size": 1.3}, "one-shot HSE06 against r²SCAN+rVV10": {"on_each_member's_sign": {"agree": 3, "disagree": 0}, "on_each_pair's_order": {"agree": 3, "disagree": 0}, "mean_difference": -0.286, "mean_absolute_difference_as_percent_of_the_mean_size": 14.3, "mean_absolute_difference_in_changes_between_members_as_percent_of_their_mean_size": 1.9}, "HSE06 against r²SCAN+rVV10": {"on_each_member's_sign": {"agree": 3, "disagree": 0}, "on_each_pair's_order": {"agree": 3, "disagree": 0}, "mean_difference": -0.29, "mean_absolute_difference_as_percent_of_the_mean_size": 14.5, "mean_absolute_difference_in_changes_between_members_as_percent_of_their_mean_size": 1.8}}}, {"quantity": "the film's energy over the compound's usual crystal, in meV per cation", "methods_and_checks": ["Single points, in VASP unless another code is named, on r²SCAN+rVV10 structures that the learned potential PET-MAD searched, at 0 K with static nuclei. One-shot HSE06 is HSE06's energy and levels on r²SCAN+rVV10's orbitals, without self-consistency. r²SCAN+rVV10's bare surface energies, as means over Wulff shapes, against 17 measured on oxides, nearly all by calorimetry on powders: 28% off on average (our mark is 25%), and 7 are too large in size; the changes between them are 79% off (mark 50%), and 37 of 49 go the right way. This missed our marks. The measurements disagree too: monoclinic ZrO2 has 3.45 J/m² by its heat of solution (Radha et al., 2009), and 1.93 by that of adsorbing water (Drazin and Castro, 2015). r²SCAN+rVV10's shifts of the outer atoms, against 18 from diffraction on TiO2, Al2O3, MgO and ZnO: 64% off on average (our mark is 40%), and 12 are too large in size; 16 of 18 have the right sign. This missed our marks. A search with twice the effort, from another seed, found a lower form, by over 0.02 J/m², in 0 of 40 bare films that keep their phase. The largest gain was 0.00 J/m², or 0% of their mean surface energy. The records give the forms so found, but a film with no such start may have missed as much."], "members": [{"member": "AlN", "r²SCAN+rVV10": 634.4, "r²SCAN": 588.1, "PBEsol": 565.7, "LDA": 591.9, "one-shot HSE06": 568.0, "HSE06": 566.6}, {"member": "GaN", "r²SCAN+rVV10": 538.2, "r²SCAN": 482.0, "PBEsol": 455.4, "LDA": 492.9, "one-shot HSE06": 460.7, "HSE06": 459.5}, {"member": "ZnO", "r²SCAN+rVV10": 337.8, "r²SCAN": 292.5, "PBEsol": 261.6, "LDA": 296.1, "one-shot HSE06": 264.2, "HSE06": 263.8}], "agreement": {"margin": 3.0, "all methods": {"on_each_member's_sign": {"agree": 3, "disagree": 0}, "on_each_pair's_order": {"agree": 3, "disagree": 0}}, "r²SCAN against r²SCAN+rVV10": {"on_each_member's_sign": {"agree": 3, "disagree": 0}, "on_each_pair's_order": {"agree": 3, "disagree": 0}, "mean_difference": -49.3, "mean_absolute_difference_as_percent_of_the_mean_size": 9.8, "mean_absolute_difference_in_changes_between_members_as_percent_of_their_mean_size": 3.7}, "PBEsol against r²SCAN+rVV10": {"on_each_member's_sign": {"agree": 3, "disagree": 0}, "on_each_pair's_order": {"agree": 3, "disagree": 0}, "mean_difference": -75.9, "mean_absolute_difference_as_percent_of_the_mean_size": 15.1, "mean_absolute_difference_in_changes_between_members_as_percent_of_their_mean_size": 4.8}, "LDA against r²SCAN+rVV10": {"on_each_member's_sign": {"agree": 3, "disagree": 0}, "on_each_pair's_order": {"agree": 3, "disagree": 0}, "mean_difference": -43.2, "mean_absolute_difference_as_percent_of_the_mean_size": 8.6, "mean_absolute_difference_in_changes_between_members_as_percent_of_their_mean_size": 1.2}, "one-shot HSE06 against r²SCAN+rVV10": {"on_each_member's_sign": {"agree": 3, "disagree": 0}, "on_each_pair's_order": {"agree": 3, "disagree": 0}, "mean_difference": -72.5, "mean_absolute_difference_as_percent_of_the_mean_size": 14.4, "mean_absolute_difference_in_changes_between_members_as_percent_of_their_mean_size": 3.7}, "HSE06 against r²SCAN+rVV10": {"on_each_member's_sign": {"agree": 3, "disagree": 0}, "on_each_pair's_order": {"agree": 3, "disagree": 0}, "mean_difference": -73.5, "mean_absolute_difference_as_percent_of_the_mean_size": 14.6, "mean_absolute_difference_in_changes_between_members_as_percent_of_their_mean_size": 3.7}}}, {"quantity": "the film's gap, in eV", "methods_and_checks": ["Single points, in VASP unless another code is named, on r²SCAN+rVV10 structures that the learned potential PET-MAD searched, at 0 K with static nuclei. One-shot HSE06 is HSE06's energy and levels on r²SCAN+rVV10's orbitals, without self-consistency. The crystals' ionisation energies in HSE06, one-shot or self-consistent, against 9 from photoemission on oxides and GaN: 7% off on average (our mark is 10%), and 3 are too large in size; the changes between them are 71% off (mark 50%), and 24 of 27 go the right way. This missed our marks. A search with twice the effort, from another seed, found a lower form, by over 0.02 J/m², in 0 of 40 bare films that keep their phase. The largest gain was 0.00 J/m², or 0% of their mean surface energy. The records give the forms so found, but a film with no such start may have missed as much. One-shot gaps are wider than self-consistent ones by 10% in TiO2, 32% in CeO2, and within 5% of them in our other compounds that had both."], "members": [{"member": "AlN", "r²SCAN+rVV10": 3.12, "one-shot HSE06": 3.89, "HSE06": 3.88}, {"member": "GaN", "r²SCAN+rVV10": 1.9, "one-shot HSE06": 2.79, "HSE06": 2.77}, {"member": "ZnO", "r²SCAN+rVV10": 1.24, "one-shot HSE06": 2.57, "HSE06": 2.5}], "agreement": {"margin": 0.05, "all methods": {"on_each_member's_sign": {"agree": 3, "disagree": 0}, "on_each_pair's_order": {"agree": 3, "disagree": 0}}, "one-shot HSE06 against r²SCAN+rVV10": {"on_each_member's_sign": {"agree": 3, "disagree": 0}, "on_each_pair's_order": {"agree": 3, "disagree": 0}, "mean_difference": 0.997, "mean_absolute_difference_as_percent_of_the_mean_size": 47.8, "mean_absolute_difference_in_changes_between_members_as_percent_of_their_mean_size": 29.8}, "HSE06 against r²SCAN+rVV10": {"on_each_member's_sign": {"agree": 3, "disagree": 0}, "on_each_pair's_order": {"agree": 3, "disagree": 0}, "mean_difference": 0.963, "mean_absolute_difference_as_percent_of_the_mean_size": 46.2, "mean_absolute_difference_in_changes_between_members_as_percent_of_their_mean_size": 26.6}}}, {"quantity": "the crystal's ionisation energy through the film's faces, as their mean, in eV", "methods_and_checks": ["Single points, in VASP unless another code is named, on r²SCAN+rVV10 structures that the learned potential PET-MAD searched, at 0 K with static nuclei. One-shot HSE06 is HSE06's energy and levels on r²SCAN+rVV10's orbitals, without self-consistency. The crystals' ionisation energies in HSE06, one-shot or self-consistent, against 9 from photoemission on oxides and GaN: 7% off on average (our mark is 10%), and 3 are too large in size; the changes between them are 71% off (mark 50%), and 24 of 27 go the right way. This missed our marks. A search with twice the effort, from another seed, found a lower form, by over 0.02 J/m², in 0 of 40 bare films that keep their phase. The largest gain was 0.00 J/m², or 0% of their mean surface energy. The records give the forms so found, but a film with no such start may have missed as much. One-shot gaps are wider than self-consistent ones by 10% in TiO2, 32% in CeO2, and within 5% of them in our other compounds that had both."], "members": [{"member": "AlN", "r²SCAN+rVV10": 6.29, "one-shot HSE06": 6.85, "HSE06": 6.71}, {"member": "GaN", "r²SCAN+rVV10": 6.09, "one-shot HSE06": 6.64, "HSE06": 6.48}, {"member": "ZnO", "r²SCAN+rVV10": 6.32, "one-shot HSE06": 7.38, "HSE06": 7.12}], "agreement": {"margin": 0.05, "all methods": {"on_each_member's_sign": {"agree": 3, "disagree": 0}, "on_each_pair's_order": {"agree": 2, "disagree": 0, "too_close_to_tell": 1}}, "one-shot HSE06 against r²SCAN+rVV10": {"on_each_member's_sign": {"agree": 3, "disagree": 0}, "on_each_pair's_order": {"agree": 2, "disagree": 0, "too_close_to_tell": 1}, "mean_difference": 0.723, "mean_absolute_difference_as_percent_of_the_mean_size": 11.6, "mean_absolute_difference_in_changes_between_members_as_percent_of_their_mean_size": 221.7}, "HSE06 against r²SCAN+rVV10": {"on_each_member's_sign": {"agree": 3, "disagree": 0}, "on_each_pair's_order": {"agree": 2, "disagree": 0, "too_close_to_tell": 1}, "mean_difference": 0.537, "mean_absolute_difference_as_percent_of_the_mean_size": 8.6, "mean_absolute_difference_in_changes_between_members_as_percent_of_their_mean_size": 178.3}}}, {"quantity": "the mean surface stress, in N/m", "methods_and_checks": ["Single points, in VASP unless another code is named, on r²SCAN+rVV10 structures that the learned potential PET-MAD searched, at 0 K with static nuclei. One-shot HSE06 is HSE06's energy and levels on r²SCAN+rVV10's orbitals, without self-consistency. It hasn't been checked against measurements. A search with twice the effort, from another seed, found a lower form, by over 0.02 J/m², in 0 of 40 bare films that keep their phase. The largest gain was 0.00 J/m², or 0% of their mean surface energy. The records give the forms so found, but a film with no such start may have missed as much."], "members": [{"member": "AlN", "r²SCAN+rVV10": -1.93}, {"member": "GaN", "r²SCAN+rVV10": -1.54}, {"member": "ZnO", "r²SCAN+rVV10": -1.42}]}, {"quantity": "the polar shift in the film's middle, as a percentage of the crystal's", "methods_and_checks": ["Single points, in VASP unless another code is named, on r²SCAN+rVV10 structures that the learned potential PET-MAD searched, at 0 K with static nuclei. One-shot HSE06 is HSE06's energy and levels on r²SCAN+rVV10's orbitals, without self-consistency. It hasn't been checked against measurements. A search with twice the effort, from another seed, found a lower form, by over 0.02 J/m², in 0 of 40 bare films that keep their phase. The largest gain was 0.00 J/m², or 0% of their mean surface energy. The records give the forms so found, but a film with no such start may have missed as much."], "members": [{"member": "AlN", "r²SCAN+rVV10": 101.0}, {"member": "GaN", "r²SCAN+rVV10": 101.0}, {"member": "ZnO", "r²SCAN+rVV10": 101.0}]}]}